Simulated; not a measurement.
{"material": "amorphous SiO₂/largely crystalline HfO₂ with an oxide layer of 75% Nb and 25% Li", "family": "dipole layers between amorphous silica and largely crystalline hafnia", "design": {"dopant": "Li", "codopant": "Nb", "share": 75}, "added_cations_1e14_per_cm2": {"Li": 1.81, "Nb": 5.44}, "method": "Learned potentials made this structure. NEP89 quenched the two films, and PET-MAD relaxed them, and then, with every mass set to 25 u, melted the middle of the stack at 5000 K, held it at 3200 K for 4.5 ps, cooled it to 1400 K in 9 ps and then to 100 K, and relaxed it. r²SCAN at 500 eV (PAW, Γ point, dipole correction) then relaxed it for up to 12 steps, towards 0.12 eV/Å. Atoms tagged 0 stayed where the potentials put them, and those tagged 2 moved as one body. The undoped stacks' and crystalline oxides' values were calculated beforehand in the DFT code, with the same PAW files. A threshold shift is the vacuum step of a blank, which is the same stack with a layer of HfO₂, less this stack's.", "check_against_measurements": "This method missed its check: for six elements, differences between mean shifts were 0.32 V off, where 0.25 was allowed and predicting no change gives 0.44. That supports a large change's direction, and not its size. The other quantities are unchecked. No measured shift was compared for Li. No measured shift was compared for Nb.", "limits": "There is no silicon channel, gate metal or fixed charge, and the layer was put at the interface by hand. The potentials have no explicit long-range electrostatics. PET-MAD's energies favour large dipoles more than r²SCAN's do, so it probably exaggerates differences between layers. The slab's free faces can set its gap. The melt's height is fixed by an assumed volume for each oxide, which the added thickness mostly repeats.", "note": "This is one small glass. Its step scatters from glass to glass by 0.6 to 1.2 V, depending on the layer, so only the mean of many is a prediction. A state's shares are as the DFT code divides it among the atoms, and another division would give other shares.", "zero_of_the_shifts": "The blank only adds HfO₂ to HfO₂, which should shift nothing, yet its vacuum step lies 0.26 ± 0.05 V from that of the stack with no layer, for an unknown cause. So the zero of these shifts is unsure by about that much, and those from the blank were mostly more negative than the measured ones.", "threshold_shift_of_all_cells_V": {"mean": -0.38, "standard_error": 0.066, "cells": 128, "mean_from_the_stack_with_no_layer": -0.116}, "r2SCAN": {"vacuum_step_hafnia_less_silica_eV": -0.588, "slab_gap_eV": 2.593, "highest_filled_state_shares": {"Si": 0.0, "O": 0.96, "Hf": 0.04, "Nb": 0.0, "Li": 0.0}, "lowest_empty_state_shares": {"Si": 0.01, "O": 0.32, "Hf": 0.03, "Nb": 0.64, "Li": 0.0}, "threshold_shift_V": -0.263, "largest_force_left_eV_per_angstrom": 0.46, "dopants": {"Li": {"effective_coordination_number": 3.77, "oxygen_bond_angstrom": 1.969, "share_of_its_oxygens_on_Si": 0.14, "share_of_its_oxygens_on_Hf": 0.86}, "Nb": {"effective_coordination_number": 4.48, "oxygen_bond_angstrom": 1.92, "share_of_its_oxygens_on_Si": 0.3, "share_of_its_oxygens_on_Hf": 0.7}}, "Si_O_Si_bridges": 42, "oxygens_on_one_Si": 12, "O_O_bonds": 0}, "structure_from_the_learned_potentials": {"cell_angstrom": [10.5, 10.5, 29.0], "elements": "Si O Si O O O O O O Si O O O O Si Si O Si O Si O O O O Si O Si Si O O Si O O Si Si Si O O O Si O Si O O O Si Si Si Si O O O O O O O O O O O Si Si O O Si O O Si O O O O O O O Hf Hf O O Hf O O O Hf O O Hf O Hf O O Hf O Hf O O Hf Hf O O Hf O O Hf O O O O Hf Hf Hf O O O O O Hf O Hf O O O O O O O O Hf Hf O O O Hf Hf Hf O O O O O O Hf Hf O O Nb O O O Li O O O O O O Nb O Nb Nb Nb O O O O Nb O Li", "tags": "000101000011010100011110011110011111011001010010000110010001110111100011112121111121212121212111112212112121222211122122222112111221221212221222111111111111111111111111", "positions_angstrom": [[9.522, 5.212, 6.368], [1.116, 10.161, 7.578], [8.882, 2.516, 6.361], [0.1, 7.69, 12.267], [2.77, 6.05, 5.535], [8.506, 5.936, 12.709], [8.828, 3.955, 5.584], [6.67, 3.954, 8.934], [2.35, 8.626, 5.653], [1.227, 9.735, 5.989], [3.886, 8.16, 14.046], [0.409, 5.16, 11.873], [7.623, 1.512, 6.094], [4.488, 10.431, 11.374], [9.323, 7.994, 6.307], [3.472, 4.466, 9.088], [2.025, 3.406, 5.273], [4.542, 7.228, 8.818], [2.175, 1.933, 7.324], [2.924, 0.226, 11.189], [8.592, 1.164, 10.367], [0.507, 1.696, 9.41], [2.537, 1.492, 12.131], [5.944, 7.46, 8.0], [6.15, 8.318, 6.62], [3.468, 0.196, 18.177], [1.997, 5.165, 11.598], [10.028, 7.865, 9.407], [2.704, 0.404, 9.596], [8.635, 5.38, 7.735], [1.447, 2.0, 5.866], [6.76, 9.737, 10.189], [6.197, 2.217, 10.949], [5.494, 9.188, 11.013], [9.771, 6.33, 11.8], [9.804, 2.243, 10.405], [1.71, 0.561, 5.145], [4.258, 3.102, 9.427], [4.556, 8.243, 10.064], [3.375, 7.465, 6.104], [9.518, 6.581, 5.525], [6.27, 2.1, 12.593], [7.717, 8.217, 6.2], [4.435, 5.731, 9.39], [3.365, 7.484, 7.729], [2.111, 4.739, 6.249], [1.46, 8.032, 11.432], [8.258, 4.146, 8.711], [6.875, 0.624, 7.26], [3.033, 4.495, 7.544], [9.944, 7.774, 7.814], [6.042, 10.351, 15.986], [10.235, 2.135, 12.015], [5.924, 9.937, 6.712], [8.842, 2.826, 7.959], [1.105, 7.902, 9.856], [4.935, 7.755, 5.648], [0.576, 4.932, 6.747], [10.242, 9.147, 5.619], [2.065, 9.465, 11.818], [8.19, 10.264, 9.702], [5.81, 2.647, 9.435], [5.98, 1.523, 8.252], [9.344, 6.63, 10.243], [5.192, 3.159, 16.811], [9.148, 3.753, 10.099], [9.374, 9.218, 9.977], [1.67, 0.915, 8.476], [10.326, 1.927, 5.989], [8.086, 10.448, 8.105], [2.211, 4.597, 10.104], [2.512, 6.792, 11.786], [5.403, 8.956, 19.434], [7.158, 7.328, 17.957], [1.404, 4.732, 23.85], [1.91, 3.138, 16.652], [8.409, 6.177, 22.32], [8.866, 9.163, 19.889], [7.201, 3.863, 19.129], [10.215, 7.53, 19.546], [1.369, 1.344, 17.058], [1.38, 1.05, 20.131], [6.652, 2.342, 21.844], [10.04, 0.389, 19.507], [1.398, 2.289, 23.787], [6.963, 8.112, 14.934], [3.153, 3.585, 23.426], [1.294, 6.287, 20.164], [6.654, 3.592, 23.43], [4.902, 2.498, 18.281], [4.907, 9.983, 23.847], [3.183, 1.715, 19.45], [10.151, 7.584, 21.829], [0.377, 10.076, 16.585], [0.476, 9.283, 18.6], [9.698, 6.93, 15.109], [5.561, 9.432, 14.135], [0.808, 6.454, 16.301], [6.657, 10.311, 22.033], [8.41, 9.989, 23.844], [7.158, 8.236, 19.901], [3.157, 5.056, 22.035], [5.954, 8.513, 12.37], [6.373, 5.482, 18.489], [10.154, 10.311, 22.023], [4.901, 1.163, 20.307], [3.152, 2.334, 21.839], [8.366, 1.221, 20.26], [4.907, 0.926, 22.324], [10.157, 8.838, 23.413], [1.405, 0.923, 22.312], [10.146, 2.338, 21.833], [4.647, 8.376, 16.862], [6.613, 2.596, 16.288], [9.422, 0.938, 17.717], [8.405, 2.296, 23.796], [4.907, 6.174, 22.323], [2.401, 6.495, 17.721], [3.159, 8.837, 23.417], [6.667, 7.59, 21.838], [3.161, 7.583, 21.834], [3.159, 10.307, 22.026], [4.901, 4.735, 23.855], [8.836, 1.435, 14.849], [8.894, 9.373, 16.327], [1.407, 7.541, 23.782], [6.768, 0.496, 18.293], [2.914, 5.548, 19.256], [7.708, 0.867, 16.478], [8.417, 7.546, 23.795], [6.656, 5.062, 22.041], [3.767, 0.356, 14.338], [8.405, 0.93, 22.318], [1.406, 6.169, 22.316], [6.627, 2.043, 19.653], [4.9, 2.292, 23.8], [9.639, 3.853, 14.334], [4.912, 7.542, 23.793], [8.406, 4.74, 23.851], [10.156, 5.056, 22.03], [4.899, 5.899, 19.822], [6.662, 8.839, 23.423], [10.153, 3.586, 23.422], [1.408, 9.983, 23.837], [2.946, 4.584, 12.74], [8.067, 4.715, 14.123], [1.578, 2.744, 14.576], [1.436, 8.52, 15.993], [6.43, 0.634, 13.229], [3.159, 7.65, 16.329], [7.643, 5.492, 15.775], [8.373, 6.563, 20.149], [5.318, 5.591, 14.037], [5.182, 4.769, 17.127], [0.583, 4.513, 16.666], [2.552, 3.6, 18.691], [3.73, 6.248, 13.748], [7.279, 3.256, 13.172], [3.306, 2.024, 13.834], [10.34, 1.91, 13.918], [5.065, 9.818, 17.784], [2.538, 5.995, 15.145], [3.866, 2.89, 15.836], [9.872, 6.933, 17.705], [4.842, 2.717, 13.129], [8.229, 7.516, 16.105], [0.635, 0.308, 14.524], [2.257, 9.402, 14.337]]}, "structure_after_r2SCAN": {"cell_angstrom": [10.5, 10.5, 29.0], "elements": "Si O Si O O O O O O Si O O O O Si Si O Si O Si O O O O Si O Si Si O O Si O O Si Si Si O O O Si O Si O O O Si Si Si Si O O O O O O O O O O O Si Si O O Si O O Si O O O O O O O Hf Hf O O Hf O O O Hf O O Hf O Hf O O Hf O Hf O O Hf Hf O O Hf O O Hf O O O O Hf Hf Hf O O O O O Hf O Hf O O O O O O O O Hf Hf O O O Hf Hf Hf O O O O O O Hf Hf O O Nb O O O Li O O O O O O Nb O Nb Nb Nb O O O O Nb O Li", "tags": "000101000011010100011110011110011111011001010010000110010001110111100011112121111121212121212111112212112121222211122122222112111221221212221222111111111111111111111111", "positions_angstrom": [[9.522, 5.212, 6.368], [1.116, 10.161, 7.578], [8.882, 2.516, 6.361], [0.134, 7.751, 12.232], [2.77, 6.05, 5.535], [8.622, 5.888, 12.802], [8.828, 3.955, 5.584], [6.67, 3.954, 8.934], [2.35, 8.626, 5.653], [1.227, 9.735, 5.989], [4.086, 7.989, 14.05], [0.568, 5.214, 12.01], [7.623, 1.512, 6.094], [4.502, 10.464, 11.331], [9.323, 7.994, 6.307], [3.467, 4.48, 9.086], [2.025, 3.406, 5.273], [4.542, 7.228, 8.818], [2.175, 1.933, 7.324], [2.948, 0.272, 11.158], [8.69, 1.154, 10.378], [0.517, 1.73, 9.327], [2.558, 1.561, 12.043], [5.944, 7.46, 8.0], [6.15, 8.318, 6.62], [3.698, 0.336, 17.789], [2.129, 5.296, 11.572], [10.032, 7.85, 9.415], [2.707, 0.391, 9.571], [8.635, 5.38, 7.735], [1.447, 2.0, 5.866], [6.757, 9.781, 10.182], [6.29, 2.174, 10.819], [5.495, 9.211, 10.994], [9.861, 6.327, 11.872], [9.837, 2.295, 10.307], [1.71, 0.561, 5.145], [4.246, 3.113, 9.422], [4.557, 8.274, 10.032], [3.375, 7.465, 6.104], [9.518, 6.581, 5.525], [6.384, 2.091, 12.438], [7.717, 8.217, 6.2], [4.445, 5.734, 9.39], [3.365, 7.484, 7.729], [2.111, 4.739, 6.249], [1.477, 8.104, 11.387], [8.258, 4.146, 8.711], [6.875, 0.624, 7.26], [3.033, 4.495, 7.544], [9.944, 7.774, 7.814], [6.507, 10.926, 15.614], [10.433, 2.367, 11.834], [5.924, 9.937, 6.712], [8.842, 2.826, 7.959], [1.112, 8.019, 9.812], [4.935, 7.755, 5.648], [0.576, 4.932, 6.747], [10.242, 9.147, 5.619], [2.092, 9.526, 11.836], [8.198, 10.277, 9.709], [5.797, 2.659, 9.39], [5.98, 1.523, 8.252], [9.459, 6.577, 10.285], [5.584, 3.408, 16.224], [9.165, 3.795, 10.063], [9.314, 9.165, 9.985], [1.67, 0.915, 8.476], [10.326, 1.927, 5.989], [8.086, 10.448, 8.105], [2.198, 4.661, 10.083], [2.553, 6.911, 11.697], [5.753, 9.435, 18.908], [7.55, 7.825, 17.525], [1.759, 5.341, 23.409], [2.335, 3.835, 16.262], [8.764, 6.786, 21.879], [9.184, 9.685, 19.46], [7.445, 4.246, 18.553], [10.608, 8.059, 19.227], [2.052, 1.976, 16.935], [1.705, 1.579, 19.723], [7.007, 2.95, 21.403], [10.373, 0.9, 19.158], [1.752, 2.897, 23.346], [7.459, 8.481, 14.648], [3.507, 4.193, 22.986], [1.698, 6.843, 19.742], [7.009, 4.2, 22.99], [5.363, 2.397, 17.493], [5.262, 10.592, 23.406], [3.395, 2.082, 18.776], [10.506, 8.193, 21.388], [1.003, 10.582, 16.368], [0.902, 9.792, 18.327], [10.122, 7.221, 14.846], [5.798, 9.546, 14.126], [1.201, 6.849, 16.081], [7.012, 10.92, 21.592], [8.764, 10.598, 23.404], [7.51, 8.691, 19.414], [3.512, 5.664, 21.594], [5.912, 8.501, 12.344], [6.795, 5.858, 17.741], [10.508, 10.919, 21.582], [5.16, 1.749, 19.809], [3.506, 2.943, 21.398], [8.73, 1.808, 19.82], [5.262, 1.534, 21.884], [10.512, 9.447, 22.972], [1.759, 1.531, 21.871], [10.5, 2.947, 21.392], [5.164, 9.044, 16.196], [7.1, 3.174, 15.619], [9.985, 1.44, 17.271], [8.76, 2.905, 23.355], [5.262, 6.782, 21.882], [2.903, 6.957, 17.339], [3.513, 9.445, 22.976], [7.022, 8.198, 21.397], [3.515, 8.191, 21.393], [3.514, 10.916, 21.585], [5.256, 5.344, 23.414], [9.098, 1.394, 14.268], [9.421, 9.81, 16.04], [1.761, 8.15, 23.341], [7.299, 0.864, 17.924], [3.394, 6.046, 18.922], [8.255, 1.163, 16.091], [8.771, 8.154, 23.354], [7.011, 5.671, 21.6], [3.936, 0.355, 14.244], [8.76, 1.538, 21.877], [1.761, 6.778, 21.875], [6.948, 2.475, 19.206], [5.254, 2.9, 23.359], [9.587, 3.91, 14.417], [5.267, 8.151, 23.352], [8.761, 5.348, 23.41], [10.51, 5.665, 21.59], [5.364, 6.425, 19.226], [7.017, 9.448, 22.982], [10.507, 4.194, 22.982], [1.762, 10.592, 23.396], [3.29, 4.76, 12.542], [7.912, 4.702, 14.182], [1.8, 3.196, 14.327], [1.811, 8.897, 15.698], [6.596, 0.616, 13.002], [3.585, 8.237, 16.119], [7.881, 5.854, 15.806], [8.785, 7.092, 19.737], [5.809, 5.487, 13.971], [5.37, 4.953, 16.742], [0.851, 4.972, 16.579], [3.15, 4.118, 18.275], [4.149, 6.152, 13.716], [7.362, 3.296, 12.954], [3.394, 2.024, 13.747], [10.567, 2.312, 13.694], [5.472, 10.447, 17.37], [2.888, 5.75, 15.043], [4.221, 3.12, 15.335], [10.278, 7.436, 17.378], [4.896, 2.612, 12.895], [8.74, 7.954, 15.829], [1.13, 0.84, 14.426], [2.513, 9.466, 13.996]]}, "run_times": ["melt and quench of 2 cells with the learned potential PET-MAD, 64 runs (168 atoms): 2,368 to 6,025 s each on 4 vCPUs (AMD EPYC, Intel Xeon).", "r²SCAN relaxation, 128 runs (168 atoms): 86 to 1,017 s each on 16 vCPUs (AMD EPYC, Intel Xeon).", "HSE06 single point, 4 runs (168 atoms): 381 to 480 s each on 16 vCPUs (AMD EPYC)."]}